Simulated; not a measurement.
{"formula": "K2BaUF8", "space_group": "I-4m2", "property": "refractive index and optical absorption", "method": {"name": "r²SCAN+U by independent particles, moved to HSE06's gap, without excitons, local fields, phonons or spin–orbit coupling", "program": "dft", "known_error": "We have no test on magnets, and in our tests on 54 other crystals with direct gaps over 1.2 eV, it missed the refractive index measured below the gap by 3% on average."}, "notes": ["In a magnet one shift for all transitions is crude, and those within an ion's own shell, which colour many such crystals, are missing. Its magnetic order, with its orbitals, has less symmetry than the given structure, and so adds to any difference between polarisations. Domains, or warmth, would average that part out. With uranium, spin–orbit coupling could lower the edge by anything from almost nothing to about 1.2 eV, and no value from this spectrum is corrected for that. If p, d or f levels of uranium form a band edge, spin–orbit coupling mixes them, which can brighten a weak or forbidden transition, though not one that parity forbids, and can shrink the spread between polarisations. r²SCAN+U misplaces the f levels of uranium, so the transitions from or to them are unreliable.", "Spin–orbit coupling, which is left out, splits a partly filled f shell, and may change the gap and this spectrum markedly.", "The onsets share the error of HSE06's gap. We have no test on such magnets, and in our tests on four magnetic dioxides of actinides HSE06 missed the measured gap by 0.3 eV on average.", "Coordinates of k are in the reciprocal axes of the conventional cell.", "The remaining notes are on the crystal's structure and ground state.", "The ground state's moments on uranium are the spins alone, without the orbital moments that spin–orbit coupling brings. The real moments on uranium, and their order, may be quite different, or they may vanish.", "In our tests on UO₂, CeO₂ and CeF₃, the gap in r²SCAN+U was about 1 to 3 eV too narrow (against the measured gaps in Chen and Kaltsoyannis, J. Phys. Chem. C 126, 11426, 2022; Lukens et al., Chemical Science, 2023; and Itoh et al., Journal of Luminescence, 2009).", "With spin–orbit coupling a gap in r²SCAN+U is usually too narrow, so it needn't be nearer the real one than the gap without.", "r²SCAN+U can choose the wrong magnetic order, or give one to a crystal that really has none."], "caution": "The crystal's structure or ground state is in some doubt; see the notes after the results.", "structure": {"cell": {"a": 6.005, "c": 11.784}, "sites": [["K", "2a", 0, 0, 0], ["K", "2c", 0, 0.5, 0.25], ["Ba", "2b", 0, 0, 0.5], ["U", "2d", 0, 0.5, 0.75], ["F", "16j", 0.219, 0.2763, 0.6364]], "relaxed_in": "r²SCAN+U (U = 1 eV on uranium)", "starting_structure": "a calculated one from the Alexandria database"}, "values": {"refractive_index_at_long_wavelengths": 1.49, "electronic_permittivity": 2.22, "refractive_index_at_589_nm": 1.5, "refractive_index_at_589_nm_by_polarisation": {"across c": 1.5, "along c": 1.51}, "birefringence_at_long_wavelengths": 0.011, "birefringence_at_589_nm": 0.012, "abbe_number": 79, "onset_of_direct_absorption_at_1_per_μm_eV": 6.63, "onset_above_band_gap_eV": 3.17, "onset_of_direct_absorption_at_10_per_μm_eV": 6.9, "direct_absorption_at_589_nm_per_μm": 0, "efficiency_of_an_ideal_solar_cell_0.5_μm_thick_by_direct_absorption_percent": 0.0}, "ground_state": {"method": "r²SCAN+U", "program": "dft", "energy_above_hull_meV_per_atom": 11, "magnetic_order": "ferromagnetic", "kind_of_order_is_decided_in_this_method": false}, "notes_on_the_results": {"notes": ["Every transition is moved up by 1.51 eV, which makes the least direct gap 3.46 eV, as in HSE06. That is also its band gap.", "The transition across r²SCAN+U's least direct gap, at the zone-boundary point k = (0.5, 0, 0.5), is forbidden or nearly so: its Kane energy 2|p|²/m is under 0.01 eV. No transition at that point up to 3.0 eV higher has a mean Kane energy of 1 eV.", "Direct absorption that is under 1 per μm, but can still matter in a thick piece, begins at the least direct gap of 3.46 eV.", "Some polarisation reaches 1 per μm at 6.58 eV, and at 6.87 eV all of them do, a spread of 0.30 eV. By axis, it is first reached at 6.64 eV across c and 6.62 eV along c.", "Up to 10 eV, the mean ε₂, smoothed by 0.1 eV, has peaks of 0.55 at 7.0 eV, 0.68 at 8.4 eV and 0.97 at 9.8 eV.", "The remaining notes are on the crystal's structure and ground state.", "The magnetic order is undecided, since the lowest states are too close to rank with confidence.", "An order of the f orbitals strains the crystal by up to 0.9% and shifts atoms by up to 0.03 Å, which is averaged out in the structure that is given."]}, "run_times": {"this_property": ["HSE06 single point with band energies, 2 runs (12 atoms, 32 k-points, bands at 5 k-points, spin-polarised): 5.0 to 5.4 min each on 16 vCPUs (Intel Xeon).", "PBEsol+U single point, 2 runs (12 atoms, 16 k-points, spin-polarised): 22 to 36 s each on 4 vCPUs (Intel Xeon).", "PBEsol+U search for the lowest filling of the orbitals (12 atoms, 16 k-points, spin-polarised, light settings): 61 s on 4 vCPUs (Intel Xeon).", "r²SCAN+U single point with independent-particle optics, 2 runs (12 atoms, 200 k-points, spin-polarised): 2.8 min (1 k-point for the optics, 36 empty bands) and 11 min (60 empty bands, k·p interpolation between the k-points) on 16 vCPUs (Intel Xeon).", "Together these used 6.6 vCPU-hours."]}}